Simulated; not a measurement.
{"formula": "C8H10Br2MnN4O2", "space_group": "C2/c", "property": "phonon spectrum", "method": {"name": "harmonic phonons by finite displacements in r²SCAN+rVV10", "program": "The DFT code for the forces and phonopy 4.13 for the interpolation, with our own scripts for the force constants and sums", "known_error": "In our tests of r²SCAN on magnetic insulators, mostly with a U, the highest optical frequency at Γ, without any longitudinal shift, was typically 1% from the measured one and at worst 35% (17 crystals), and the entropy, which lacks the spins' part, up to 22% too low (4)."}, "notes": ["The force constants are from frozen waves at 6 distinct wavevectors, on a superlattice that is at least 16 Å across.", "The LO–TO splitting is from Born charges and ε∞ found by perturbation theory with PBEsol+U, on the crystal as relaxed in PBEsol+U, with a U of 3.9 eV on Mn, so the longitudinal modes and the highest frequency are less sure than the rest.", "The optical frequencies at Γ are without the shift of the longitudinal modes.", "The sums over the modes are given whether or not the crystal survives to each temperature, and leave out anharmonicity, thermal expansion and the spins' part.", "An instability between the calculated wavevectors could be missed, as could a weak one to a uniform strain.", "The Debye temperature is that of a Debye spectrum with the same mean frequency, and can lie far from the usual one, which rests on the sound waves.", "The dispersion's lines are in the reciprocal axes of the conventional cell, and run from Γ up to the wave that doubles the primitive cell. A point with * is interpolated, which is least sure for the lowest branches, and can make a real mode imaginary. At ζ = 0 the longitudinal modes have their shift for that direction. Only the lowest and the highest modes are listed, and … stands for the rest.", "Wavevectors q are in the reciprocal axes of the conventional cell.", "The remaining notes are on the crystal's structure and ground state.", "Without a U, the gap in r²SCAN+rVV10 of a compound with moments on an open d shell can be several times too narrow.", "r²SCAN+rVV10 can choose the wrong magnetic order, or give one to a crystal that really has none."], "caution": "Some of these results are doubtful; see the notes after them.", "structure": {"cell": {"a": 17.732, "b": 8.111, "c": 10.029, "beta": 123.63}, "sites": [["Mn", "4e", 0, 0.2083, 0.25], ["C", "8f", 0.044, 0.0356, 0.0242], ["C", "8f", 0.1607, 0.209, 0.1869], ["C", "8f", 0.1618, 0.0445, 0.9936], ["C", "8f", 0.2051, 0.1594, 0.1155], ["O", "8f", 0.0779, 0.2575, 0.7104], ["N", "8f", 0.0807, 0.0167, 0.4469], ["N", "8f", 0.0805, 0.146, 0.143], ["H", "8f", 0.0742, 0.3382, 0.7781], ["H", "8f", 0.0806, 0.3246, 0.6327], ["H", "8f", 0.1892, 0.2994, 0.2826], ["H", "8f", 0.1924, -0.0006, 0.9324], ["H", "8f", 0.2286, 0.2924, 0.8453], ["Br", "8f", 0.1172, 0.4244, 0.4526]], "relaxed_in": "r²SCAN+rVV10", "starting_structure": "a measured one from the Crystallography Open Database"}, "values": {"has_imaginary_modes": null, "highest_frequency_cm-1": 3661, "optical_frequencies_at_gamma_cm-1": [40, 52, 55, 56, 64, 66, 72, 76, 80, 86, 92, 96, 97, 97, 97, 99, 100, 113, 121, 123, 126, 128, 142, 143, 147, 149, 150, 156, 163, 166, 169, 172, 182, 183, 187, 189, 192, 192, 194, 196, 204, 205, 211, 252, 253, 257, 261, 282, 314, 379, 381, 384, 388, 404, 418, 419, 424, 428, 430, 431, 434, 496, 502, 530, 535, 540, 548, 551, 555, 593, 596, 661, 664, 681, 684, 698, 701, 770, 771, 806, 808, 829, 831, 855, 860, 871, 871, 1002, 1004, 1006, 1010, 1032, 1032, 1034, 1037, 1038, 1039, 1041, 1044, 1088, 1090, 1106, 1106, 1142, 1143, 1159, 1160, 1167, 1175, 1266, 1267, 1269, 1278, 1315, 1317, 1327, 1329, 1365, 1367, 1438, 1438, 1463, 1464, 1481, 1482, 1492, 1492, 1590, 1591, 1596, 1596, 1605, 1608, 1626, 1626, 1627, 1628, 1633, 1635, 3160, 3160, 3161, 3161, 3170, 3170, 3170, 3171, 3187, 3187, 3187, 3187, 3575, 3577, 3580, 3580, 3640, 3640, 3655, 3657], "highest_longitudinal_frequency_at_gamma_cm-1": 3661, "frequencies_at_zone_boundary_cm-1": {"q = (1, 0, 0)": [20, 28, 34, 46, 52, 54, 58, 59, 64, 71, 73, 74, 76, 81, 89, 96, 99, 101, 103, 115, 120, 123, 124, 128, 131, 132, 142, 145, 149, 150, 156, 163, 166, 171, 173, 180, 183, 191, 195, 195, 195, 196, 199, 204, 205, 212, 247, 253, 260, 261, 286, 316, 378, 382, 385, 388, 406, 416, 421, 423, 426, 429, 432, 435, 496, 502, 531, 534, 542, 552, 553, 554, 595, 596, 661, 663, 681, 685, 697, 701, 772, 772, 807, 808, 829, 830, 859, 865, 866, 866, 1001, 1004, 1006, 1010, 1031, 1034, 1036, 1036, 1036, 1040, 1042, 1046, 1089, 1090, 1106, 1107, 1145, 1146, 1156, 1157, 1168, 1173, 1265, 1268, 1269, 1274, 1314, 1316, 1328, 1331, 1364, 1373, 1438, 1440, 1464, 1464, 1480, 1483, 1492, 1492, 1590, 1591, 1595, 1597, 1604, 1608, 1625, 1626, 1629, 1630, 1631, 1637, 3160, 3160, 3160, 3162, 3170, 3170, 3171, 3171, 3187, 3187, 3187, 3188, 3575, 3579, 3580, 3580, 3640, 3640, 3655, 3658], "q = (0, 0, 1/2)": [26, 26, 38, 38, 52, 52, 63, 63, 64, 64, 79, 79, 83, 83, 95, 95, 96, 96, 109, 109, 114, 114, 125, 125, 135, 135, 147, 147, 150, 150, 153, 153, 168, 168, 178, 178, 186, 186, 190, 190, 201, 201, 203, 203, 204, 204, 253, 253, 262, 262, 296, 296, 379, 379, 386, 386, 414, 414, 420, 420, 432, 432, 437, 437, 499, 499, 532, 532, 548, 548, 552, 552, 594, 594, 662, 662, 683, 683, 700, 700, 772, 772, 807, 807, 830, 830, 857, 857, 871, 871, 1004, 1004, 1007, 1007, 1033, 1033, 1034, 1034, 1039, 1039, 1043, 1043, 1089, 1089, 1106, 1106, 1143, 1143, 1159, 1159, 1171, 1171, 1266, 1266, 1274, 1274, 1316, 1316, 1329, 1329, 1367, 1367, 1438, 1438, 1463, 1463, 1482, 1482, 1492, 1492, 1590, 1590, 1596, 1596, 1607, 1607, 1626, 1626, 1630, 1630, 1632, 1632, 3160, 3160, 3161, 3161, 3170, 3170, 3171, 3171, 3187, 3187, 3187, 3187, 3577, 3577, 3580, 3580, 3649, 3649, 3652, 3652], "q = (1, 0, 1/2)": [29, 29, 39, 39, 53, 53, 62, 62, 66, 66, 70, 70, 77, 77, 93, 93, 102, 102, 109, 109, 124, 124, 128, 128, 132, 132, 144, 144, 147, 147, 153, 153, 168, 168, 183, 183, 186, 186, 190, 190, 197, 197, 204, 204, 207, 207, 250, 250, 264, 264, 300, 300, 379, 379, 389, 389, 415, 415, 422, 422, 427, 427, 432, 432, 499, 499, 535, 535, 545, 545, 552, 552, 595, 595, 662, 662, 683, 683, 699, 699, 772, 772, 808, 808, 829, 829, 862, 862, 866, 866, 1004, 1004, 1007, 1007, 1032, 1032, 1036, 1036, 1038, 1038, 1044, 1044, 1089, 1089, 1106, 1106, 1146, 1146, 1156, 1156, 1170, 1170, 1266, 1266, 1274, 1274, 1316, 1316, 1329, 1329, 1367, 1367, 1440, 1440, 1464, 1464, 1482, 1482, 1492, 1492, 1591, 1591, 1595, 1595, 1606, 1606, 1628, 1628, 1628, 1628, 1634, 1634, 3160, 3160, 3161, 3161, 3170, 3170, 3171, 3171, 3187, 3187, 3188, 3188, 3577, 3577, 3580, 3580, 3648, 3648, 3652, 3652], "q = (1/2, 1/2, 0)": [30, 38, 40, 46, 49, 52, 56, 62, 62, 70, 72, 73, 80, 81, 91, 92, 100, 105, 107, 110, 115, 117, 124, 126, 126, 141, 145, 147, 150, 153, 155, 161, 165, 169, 174, 182, 183, 184, 192, 193, 198, 199, 200, 203, 204, 213, 250, 253, 260, 262, 283, 319, 378, 379, 381, 392, 410, 413, 418, 422, 423, 428, 435, 435, 496, 502, 532, 532, 544, 545, 552, 554, 594, 595, 661, 664, 681, 684, 698, 701, 771, 774, 806, 808, 829, 830, 856, 862, 866, 871, 1003, 1003, 1007, 1008, 1032, 1034, 1034, 1037, 1037, 1040, 1042, 1045, 1089, 1090, 1106, 1107, 1143, 1145, 1156, 1159, 1168, 1174, 1266, 1267, 1269, 1276, 1315, 1315, 1328, 1329, 1365, 1369, 1438, 1440, 1463, 1464, 1481, 1482, 1492, 1492, 1590, 1591, 1596, 1596, 1605, 1609, 1624, 1627, 1628, 1629, 1631, 1638, 3160, 3160, 3160, 3161, 3170, 3170, 3171, 3171, 3187, 3187, 3188, 3188, 3575, 3580, 3580, 3580, 3640, 3640, 3655, 3659], "q = (1/2, 1/2, 1/2)": [31, 37, 39, 43, 54, 54, 55, 57, 64, 67, 71, 80, 82, 82, 85, 92, 100, 103, 107, 111, 117, 118, 127, 129, 132, 135, 144, 147, 149, 150, 154, 156, 169, 169, 171, 174, 185, 186, 192, 193, 196, 202, 202, 204, 210, 211, 250, 252, 262, 264, 298, 303, 379, 380, 384, 385, 412, 412, 421, 422, 425, 427, 433, 436, 499, 499, 532, 534, 542, 544, 553, 553, 594, 595, 662, 662, 683, 683, 698, 700, 772, 773, 807, 808, 829, 830, 857, 863, 866, 870, 1004, 1005, 1006, 1006, 1032, 1033, 1034, 1036, 1037, 1040, 1043, 1044, 1089, 1090, 1106, 1107, 1143, 1145, 1156, 1159, 1170, 1171, 1266, 1266, 1272, 1274, 1314, 1316, 1328, 1329, 1366, 1368, 1437, 1439, 1463, 1464, 1482, 1482, 1492, 1492, 1590, 1591, 1595, 1597, 1606, 1608, 1627, 1628, 1628, 1629, 1632, 1634, 3160, 3160, 3160, 3161, 3170, 3170, 3171, 3171, 3187, 3187, 3187, 3188, 3577, 3578, 3579, 3580, 3648, 3648, 3650, 3652]}, "dispersion_cm-1": {"(ζ, 0, 0)": {"ζ = 0": [0, 0, 0, 40, 52, 55, 56, 64, 67, 72, 79, 80, 86, 92, 96, 97, 97, "…", 3580, 3580, 3640, 3640, 3655, 3657], "ζ = 1/2*": [13, 18, 36, 38, 52, 55, 58, 60, 67, 70, 72, 79, 82, 85, 87, "…", 3580, 3640, 3640, 3655, 3657], "ζ = 1": [20, 28, 35, 46, 52, 54, 58, 59, 64, 71, 73, 74, 75, 81, 89, "…", 3580, 3640, 3640, 3655, 3658]}, "(0, ζ, 0)": {"ζ = 0": [0, 0, 0, 40, 52, 55, 56, 64, 67, 73, 76, 80, 86, 92, 97, 97, 97, 97, "…", 3582, 3640, 3640, 3655, 3661], "ζ = 1/2*": [26, 34, 45, 45, 48, 56, 56, 60, 65, 68, 70, 71, 77, 88, 92, 92, 98, "…", 3580, 3640, 3640, 3655, 3659], "ζ = 1": [20, 28, 35, 46, 52, 54, 58, 59, 64, 71, 73, 74, 75, 81, 89, "…", 3580, 3640, 3640, 3655, 3658]}, "(0, 0, ζ)": {"ζ = 0": [0, 0, 0, 40, 52, 56, 57, 64, 67, 72, 77, 80, 86, 93, 96, 97, 97, "…", 3584, 3640, 3652, 3655, 3657], "ζ = 1/4*": [16, 16, 31, 40, 52, 54, 58, 63, 65, 70, 77, 79, 81, 88, 94, "…", 3583, 3643, 3652, 3653, 3655], "ζ = 1/2": [26, 26, 38, 38, 52, 52, 63, 63, 64, 64, 79, 79, 83, 83, 95, 95, 96, 96, 109, 109, 114, 114, 125, 125, 135, 135, 147, 147, 150, 150, "…", 3187, 3187, 3577, 3577, 3580, 3580, 3649, 3649, 3652, 3652]}}, "density_of_states": {"bin_width_cm-1": 200, "percent_of_modes": [26, 9, 11, 5, 5, 14, 6, 7, 5, 0, 0, 0, 0, 0, 0, 7, 0, 2, 2]}, "mean_frequency_cm-1": 1018, "mean_frequency_by_element_cm-1": {"Mn": 170, "C": 879, "O": 321, "N": 736, "H": 1653, "Br": 85}, "debye_temperature_of_the_mean_frequency_K": 1953, "widest_gap_cm-1": 1522, "branch_groups": [{"branches": 46, "range_cm-1": [0, 213], "kinetic_energy_percent": {"Br": 26, "O": 23, "C": 23, "Mn": 12}}, {"branches": 4, "range_cm-1": [247, 267], "kinetic_energy_percent": {"N": 44, "C": 38}}, {"branches": 2, "range_cm-1": [282, 326], "kinetic_energy_percent": {"H": 83}}, {"branches": 4, "range_cm-1": [377, 392], "kinetic_energy_percent": {"H": 47, "C": 33, "N": 16}}, {"branches": 8, "range_cm-1": [404, 438], "kinetic_energy_percent": {"H": 38, "N": 32, "C": 29}}, {"branches": 2, "range_cm-1": [496, 502], "kinetic_energy_percent": {"N": 55, "C": 37}}, {"branches": 6, "range_cm-1": [530, 557], "kinetic_energy_percent": {"H": 74, "C": 22}}, {"branches": 2, "range_cm-1": [593, 596], "kinetic_energy_percent": {"H": 96}}, {"branches": 2, "range_cm-1": [661, 664], "kinetic_energy_percent": {"C": 49, "N": 46}}, {"branches": 2, "range_cm-1": [681, 685], "kinetic_energy_percent": {"N": 49, "C": 46}}, {"branches": 2, "range_cm-1": [697, 703], "kinetic_energy_percent": {"C": 71, "N": 24}}, {"branches": 2, "range_cm-1": [770, 775], "kinetic_energy_percent": {"C": 49, "N": 33, "H": 17}}, {"branches": 2, "range_cm-1": [806, 808], "kinetic_energy_percent": {"C": 60, "N": 32}}, {"branches": 2, "range_cm-1": [829, 831], "kinetic_energy_percent": {"C": 65, "N": 28}}, {"branches": 4, "range_cm-1": [855, 871], "kinetic_energy_percent": {"H": 72, "C": 25}}, {"branches": 4, "range_cm-1": [1001, 1010], "kinetic_energy_percent": {"H": 72, "C": 28}}, {"branches": 8, "range_cm-1": [1031, 1046], "kinetic_energy_percent": {"H": 38, "N": 34, "C": 28}}, {"branches": 2, "range_cm-1": [1088, 1091], "kinetic_energy_percent": {"C": 71, "H": 21}}, {"branches": 2, "range_cm-1": [1106, 1107], "kinetic_energy_percent": {"C": 53, "H": 38}}, {"branches": 2, "range_cm-1": [1142, 1146], "kinetic_energy_percent": {"H": 62, "C": 22, "N": 16}}, {"branches": 2, "range_cm-1": [1156, 1160], "kinetic_energy_percent": {"H": 70, "N": 15, "C": 15}}, {"branches": 2, "range_cm-1": [1167, 1175], "kinetic_energy_percent": {"C": 64, "H": 34}}, {"branches": 4, "range_cm-1": [1265, 1279], "kinetic_energy_percent": {"H": 40, "C": 30, "N": 29}}, {"branches": 2, "range_cm-1": [1314, 1317], "kinetic_energy_percent": {"C": 60, "N": 33}}, {"branches": 2, "range_cm-1": [1327, 1331], "kinetic_energy_percent": {"C": 50, "H": 47}}, {"branches": 2, "range_cm-1": [1364, 1373], "kinetic_energy_percent": {"H": 40, "C": 36, "N": 24}}, {"branches": 2, "range_cm-1": [1437, 1447], "kinetic_energy_percent": {"N": 43, "H": 37, "C": 20}}, {"branches": 2, "range_cm-1": [1463, 1464], "kinetic_energy_percent": {"H": 50, "C": 42}}, {"branches": 2, "range_cm-1": [1480, 1483], "kinetic_energy_percent": {"C": 56, "H": 35}}, {"branches": 2, "range_cm-1": [1491, 1492], "kinetic_energy_percent": {"C": 70, "N": 16, "H": 13}}, {"branches": 4, "range_cm-1": [1590, 1597], "kinetic_energy_percent": {"C": 66, "N": 19, "H": 16}}, {"branches": 2, "range_cm-1": [1604, 1609], "kinetic_energy_percent": {"C": 74, "N": 15, "H": 11}}, {"branches": 6, "range_cm-1": [1624, 1638], "kinetic_energy_percent": {"H": 64, "C": 27}}, {"branches": 4, "range_cm-1": [3160, 3164], "kinetic_energy_percent": {"H": 92}}, {"branches": 4, "range_cm-1": [3170, 3171], "kinetic_energy_percent": {"H": 91}}, {"branches": 4, "range_cm-1": [3187, 3188], "kinetic_energy_percent": {"H": 91}}, {"branches": 4, "range_cm-1": [3575, 3585], "kinetic_energy_percent": {"H": 96}}, {"branches": 4, "range_cm-1": [3640, 3661], "kinetic_energy_percent": {"H": 93}}], "zero_point_energy_meV_per_atom": 189.4, "vibrational_free_energy_meV_per_atom": {"50 K": 189, "100 K": 187, "200 K": 179, "298 K": 167, "600 K": 106, "1000 K": -14}, "vibrational_entropy_J_per_K_mol_atoms": {"50 K": 1.9, "100 K": 5.0, "200 K": 10.1, "298 K": 14.2, "600 K": 24.1, "1000 K": 33.5}, "isochoric_heat_capacity_J_per_K_mol_atoms": {"50 K": 3.1, "100 K": 5.9, "200 K": 9.1, "298 K": 11.5, "600 K": 16.7, "1000 K": 20.0}, "isochoric_specific_heat_at_298_K_J_per_g_K": 0.758, "mean_on_site_force_constant_N_per_m": {"Mn": 109, "C": 823, "O": 549, "N": 634, "H": 248, "Br": 45}, "rms_displacement_along_one_axis_at_298_K_Å": null, "rms_displacement_along_one_axis_at_0_K_Å": null, "rms_displacement_by_axis_at_298_K_Å": null}, "ground_state": {"method": "r²SCAN+rVV10", "program": "dft", "energy_above_hull_meV_per_atom": 198, "magnetic_order": "antiferromagnetic"}, "notes_on_the_results": {"notes": ["The zone's boundary is listed only where a wave doubles the cell. The softest mode there has 43% of its kinetic energy on Br, 20% on C, 15% on Mn and 13% on N, and moves the atoms mostly along b.", "A mode at Γ or on the zone's boundary is too soft, beside the calculation's noise, to be sure of its frequency or that it's real, so the displacements are unsettled and may be far off, and the sums at 50 to 200 K are less sure than the rest.", "The forces are those of its calculated antiferromagnetic order at 0 K."]}, "run_times": {"this_property": ["r²SCAN+rVV10 single point, 369 runs (spin-polarised): from 38 s (54 atoms, 48 k-points) to 4.8 min (108 atoms, 24 k-points) on 16 vCPUs (Intel Xeon), summing to 10 h.", "PBEsol+U single point (54 atoms, 24 k-points, spin-polarised): 16 s on 16 vCPUs (AMD EPYC).", "PBEsol+U relaxation, 2 runs (54 atoms, spin-polarised): 33 s (72 k-points, 2 steps) and 70 s (24 k-points, 14 steps) on 16 vCPUs (AMD EPYC).", "PBEsol+U single point with band energies, 2 runs (54 atoms, 72 k-points, spin-polarised): 38 s (bands at 10 k-points) and 1.7 min (bands at 47 k-points) on 16 vCPUs.", "PBEsol+U DFPT permittivity and Born charges with their ground state (54 atoms, 30 k-points, further k-points of its own for the field's response, spin-polarised): 3.4 min on 16 vCPUs (Intel Xeon).", "phonopy, phonon spectrum and thermal properties from given force constants (54 atoms): 33 s on 4 vCPUs (AMD EPYC).", "phonopy, phonon density of states from given force constants (54 atoms): 14 s on 4 vCPUs (AMD EPYC).", "phonopy, phonon dispersion from given force constants (54 atoms): 2 s on 4 vCPUs (AMD EPYC).", "Together these used 162 vCPU-hours."]}}